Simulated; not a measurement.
{"material": "amorphous Si₆₁Y₃₉ oxynitride with 31% N", "nominal_atomic_percent": {"N": 18.9, "O": 42.08, "Si": 23.8, "Y": 15.22}, "how_its_cells_were_made": "The learned potential PET-MAD-S 1.6 cooled 6 melts of about 100 atoms (starting temperature 3800 to 4300 K) at 83 to 94 K/ps, with its pressure corrected to DFT's, to 45% of their starting temperature, and then to 300 K in a few ps. VASP, in r²SCAN+rVV10 without spin, then relaxed each glass's atoms and volume at 0 K. Springs kept the hot anions from pairing. So fast a quench leaves more disorder than a real glass has, and the composition may really crystallise or unmix.", "cell": "Number 6 of 6. One cell's values scatter about the glass's.", "atoms_in_the_cell": {"N": 19, "O": 42, "Si": 24, "Y": 15}, "structure": {"method": "A learned potential's quench, last relaxed in r²SCAN+rVV10 by our DFT code.", "cubic_cell_side_angstrom": 10.771, "positions_angstrom": {"N": [[3.23, 0.68, 10.44], [1.33, 2.86, 3.75], [7.89, 3.22, 3.54], [1.4, 5.66, 5.14], [1.85, 3.1, 0.58], [0.97, 5.22, 2.14], [5.92, 4.92, 2.61], [10.16, 2.88, 2.05], [7.88, 3.36, 8.77], [9.32, 2.0, 6.6], [3.8, 6.52, 6.69], [3.72, 1.25, 7.55], [9.87, 4.98, 4.16], [8.64, 0.03, 1.29], [10.43, 3.99, 9.81], [0.32, 7.53, 3.44], [1.81, 5.73, 9.76], [8.02, 8.49, 3.0], [3.04, 0.84, 4.78]], "O": [[0.39, 0.84, 10.63], [8.79, 0.88, 9.12], [5.89, 3.47, 5.19], [3.85, 5.3, 1.19], [5.25, 4.42, 8.34], [3.9, 9.51, 6.87], [1.73, 7.99, 7.64], [6.11, 4.43, 10.67], [1.89, 0.86, 2.03], [5.2, 10.31, 9.14], [3.87, 6.06, 3.96], [0.32, 0.41, 5.25], [0.48, 8.03, 9.87], [8.73, 10.66, 4.44], [6.95, 1.15, 7.3], [5.31, 2.21, 9.57], [2.86, 3.27, 5.97], [2.4, 3.41, 8.71], [6.92, 8.84, 5.38], [5.47, 0.12, 5.55], [5.15, 7.44, 2.08], [10.67, 10.3, 7.57], [8.81, 5.18, 1.63], [9.7, 4.92, 7.26], [10.58, 9.53, 1.9], [6.49, 0.57, 3.08], [7.14, 6.53, 7.43], [3.98, 2.86, 3.29], [8.68, 6.01, 9.47], [2.18, 8.39, 1.35], [6.29, 7.08, 9.96], [1.54, 9.78, 3.6], [6.09, 9.89, 1.09], [1.05, 1.97, 7.17], [7.04, 5.68, 4.82], [6.87, 1.9, 0.85], [2.65, 8.09, 5.24], [8.93, 8.02, 0.58], [3.94, 10.12, 2.58], [3.35, 7.85, 9.55], [8.09, 8.63, 8.65], [9.38, 8.35, 5.56]], "Si": [[9.18, 4.07, 2.84], [2.58, 2.47, 7.4], [7.54, 7.11, 8.9], [2.73, 0.08, 3.25], [8.31, 9.1, 4.57], [10.61, 0.91, 6.71], [6.99, 0.42, 1.52], [1.02, 3.54, 2.15], [1.85, 1.34, 0.39], [6.22, 3.55, 9.32], [3.18, 8.06, 6.85], [4.57, 5.94, 2.49], [2.87, 2.56, 4.39], [0.52, 5.88, 3.65], [1.08, 8.61, 2.47], [4.34, 0.92, 9.19], [1.39, 4.07, 9.89], [2.86, 6.4, 5.19], [3.99, 0.29, 6.12], [8.95, 9.18, 1.75], [1.8, 7.35, 9.24], [9.22, 4.56, 8.77], [6.68, 4.29, 3.98], [8.27, 1.84, 7.92]], "Y": [[4.27, 5.8, 9.88], [10.45, 0.84, 3.12], [7.19, 1.55, 4.97], [5.57, 5.26, 6.43], [5.74, 9.28, 3.42], [9.94, 9.83, 9.67], [4.06, 9.34, 0.39], [0.62, 9.02, 5.59], [5.03, 3.14, 1.43], [10.57, 6.26, 0.49], [8.8, 6.28, 5.77], [0.3, 3.77, 5.71], [6.5, 9.79, 7.46], [9.12, 2.17, 0.15], [7.18, 6.59, 1.29]]}}, "density": {"method": "The volume that VASP's r²SCAN+rVV10 gave after the learned potential's quench.", "known_error": "It was 4% from the measured density (root mean square) in 45 oxide glasses and dense films.", "g_per_cm3": 3.91}, "thermal_conductivity": {"method": "Calculated by the harmonic theory of Allen and Feldman, in r²SCAN+rVV10 without spin, by our plane-wave PAW DFT code. That relaxed the cell's atoms again at its volume, to 0.003 eV/Å, and found its force constants by perturbation theory, at 500 eV and Γ. They were interpolated to 4×4×4 wavevectors, with the long-ranged forces of the Born charges. A mode's diffusivity sums its couplings to the others by the heat flux, and we gave that sum's delta function a Gaussian's standard deviation of 1.4 meV, which is four spacings of the lower half of the modes. The modes have Bose–Einstein statistics, and the structure is frozen at every temperature. Anharmonicity, the long free paths of sound waves, any electrons' heat and a film's interfaces are left out.", "known_error": "It usually reads low, and it failed its check on films. For about 55 bulk oxide glasses at room temperature, it gave a median 0.8 of the measured value, and 0.65 to 1.1 for eight in ten. About a quarter of those were measured as diffusivities, which we multiplied by our own heat capacities. For 19 oxide and nitride films the median was 0.8 too, but that range was 0.5 to 1.6, and it predicted the changes between one laboratory's films no better than assuming none. In–Zn and In–Ga–Zn oxides read 0.45 to 0.75, and no oxide of Hf or Zr could be checked. Other temperatures are nearly unchecked, and the cold values can be much lower still, as Si₃N₄'s was at 100 K.", "cautions": ["Some of these results are doubtful; see the notes after them."], "at_300_k_w_per_m_k": 0.854, "along_x_y_and_z_at_300_k_w_per_m_k": [0.865, 0.828, 0.868], "by_temperature_w_per_m_k": {"100 K": 0.413, "150 K": 0.583, "200 K": 0.703, "250 K": 0.79, "300 K": 0.854, "400 K": 0.939, "500 K": 0.991, "600 K": 1.02}, "notes_on_the_results": {"cautions": ["In this cell, some interpolated modes away from Γ are imaginary, and are left out."]}}, "dielectric_response": {"method": "Perturbation theory in r²SCAN+rVV10 by our DFT code, on a shifted 2×2×2 mesh, with the ions' part from the harmonic modes at Γ. One soft mode can dominate that part in a cell.", "known_error": "These weren't themselves checked against measurements. In 356 oxide cells both constants were a median 2% above those of a method in VASP, whose static constant erred by about 25% against measured oxides. That one was 1.6 to 1.8 times too high for five of nine films with much La or Zr, and only 0.4 to 0.6 of the four highest measured constants, those of Nb₂O₅, SrTa₂O₆, LaLuO₃ and a bismuth borate.", "electronic_dielectric_constant": 3.59, "static_dielectric_constant": 13.1, "mean_born_charges_e": {"N": -2.39, "O": -2.09, "Si": 3.2, "Y": 3.74}}, "run_times": ["r²SCAN+rVV10 relaxation, perturbation theory with a field and Allen–Feldman sums in our DFT code (100 atoms): 473 s on 16 vCPUs (AMD EPYC)."]}